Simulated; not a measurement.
{"formula": "K2IrO4", "space_group": "C2/m", "property": "refractive index and optical absorption", "method": {"name": "r²SCAN by independent particles, moved to HSE06's gap, without excitons, local fields, phonons or spin–orbit coupling", "program": "dft", "known_error": "We have no test on magnets, and in our tests on 54 other crystals with direct gaps over 1.2 eV, it missed the refractive index measured below the gap by 3% on average."}, "notes": ["Spin–orbit coupling, which is left out, may change the gap and this spectrum.", "The onsets share the error of HSE06's gap. In our one test on a magnet of a 4d or 5d metal HSE06's gap was about 2 eV wider than the measured one, and in 44 magnetic insulators of 3d metals it missed by 0.7 eV on average.", "The remaining notes are on the crystal's structure and ground state.", "The ground state's two gaps alone don't show whether spin–orbit coupling has inverted the bands.", "The magnetic orders were compared without spin–orbit coupling, which is strong on Ir, and can change which is lowest.", "r²SCAN can choose the wrong magnetic order, or give one to a crystal that really has none."], "caution": "Some of these results are doubtful; see the notes after them.", "values": {"refractive_index_at_long_wavelengths": 2.31, "electronic_permittivity": 5.32, "refractive_index_at_589_nm": 2.32, "refractive_index_at_589_nm_by_polarisation": {"at 13° from a": 1.89, "at 4° from b": 2.34, "at 15° from c": 2.67}, "birefringence_at_long_wavelengths": 0.648, "birefringence_at_589_nm": 0.777, "abbe_number": null, "onset_of_direct_absorption_at_1_per_μm_eV": 1.62, "onset_above_band_gap_eV": 0.17, "onset_of_direct_absorption_at_10_per_μm_eV": 1.67, "direct_absorption_at_589_nm_per_μm": 1.6, "efficiency_of_an_ideal_solar_cell_0.5_μm_thick_by_direct_absorption_percent": 23.0}, "structure": {"cell": {"a": 11.108, "b": 3.158, "c": 6.6, "beta": 117.68}, "sites": [["K", "4i", 0.3377, 0, 0.3173], ["Ir", "2a", 0, 0, 0], ["O", "4i", 0.0427, 0, 0.3024], ["O", "4i", 0.3763, 0, 0.9451]], "relaxed_in": "r²SCAN", "starting_structure": "a calculated one from the Alexandria database"}, "ground_state": {"method": "r²SCAN", "program": "dft", "energy_above_hull_meV_per_atom": 3, "magnetic_order": "antiferromagnetic"}, "notes_on_the_results": {"notes": ["Every transition is moved up by 1.27 eV, which makes the least direct gap 1.62 eV, as in HSE06. The band gap in HSE06 is 1.44 eV, and without phonons nothing is absorbed between the two.", "The transition across r²SCAN's least direct gap is forbidden or nearly so: its Kane energy 2|p|²/m is under 0.01 eV. The first transition at that point whose mean Kane energy is 1 eV or more lies 2.53 eV higher. But absorption is strong just above that gap, so the transition across the least direct gap doesn't describe the edge.", "Up to 9 eV, the mean ε₂, smoothed by 0.1 eV, has 5 peaks, of which the lowest in energy and the most prominent are 1.6 at 1.7 eV, 1.4 at 2.5 eV, 9.3 at 4.2 eV and 4.1 at 6.7 eV.", "Light of 589 nm lies above the direct gap, so the index there is the real part of a complex one, which we haven't tested and which can change fast with the wavelength. The mean index doesn't rise from 656 nm to 486, where it is 2.41 and 2.08, so it has no Abbe number.", "Sunlight (AM1.5G) offers 31.1 mA/cm² above the band gap of 1.44 eV, of which a film 500 nm thick on a mirror, with no reflection at its front, absorbs 22.0 by direct transitions. With only the radiative loss of a perfect absorber with that gap, a film's efficiency would be 23.0%. That is as uncertain as the absorption near the edge.", "The shift exceeds the gap that it corrects, so the strength of the absorption near the edge is uncertain. Where that absorption is strong, the index is uncertain too, even at long wavelengths. In a magnet one shift for all transitions is crude, and those within an ion's own shell, which colour many such crystals, are missing. Its magnetic order, with its orbitals, has less symmetry than the given structure, and so adds to any difference between polarisations. Domains, or warmth, would average that part out. If p, d or f levels of Ir form a band edge, spin–orbit coupling mixes them, which can brighten a weak or forbidden transition, though not one that parity forbids.", "HSE06 can hold up moments and open a false gap in a compound of a 4d or 5d metal that is really a metal, as many ruthenates and molybdates are.", "The remaining notes are on the crystal's structure and ground state.", "In its magnetic order, a distortion strains the crystal by up to 0.5% and shifts atoms by up to 0.01 Å, which is averaged out in the structure that is given.", "Without a U, the gap in r²SCAN of a compound with moments on an open d shell can be several times too narrow."]}, "run_times": {"this_property": ["HSE06 single point with band energies (14 atoms, 48 k-points, bands at 6 k-points, spin-polarised): 39 s on 16 vCPUs (Intel Xeon).", "r²SCAN single point with independent-particle optics (14 atoms, 480 k-points, 240-point k-mesh for the optics, 113 bands, k·p interpolation between the k-points, spin-polarised): 3.1 min on 16 vCPUs (Intel Xeon).", "r²SCAN single point with independent-particle optics (14 atoms, 480 k-points, 1 k-point for the optics, 27 empty bands, spin-polarised): 62 s on 16 vCPUs (Intel Xeon).", "Together these used 76 vCPU-minutes."]}}